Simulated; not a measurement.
{"material": "Al2Ti", "space_group": "Cmmm (65)", "method": "Plane-wave PAW DFT in our DFT code, on a perfect, fully ordered crystal, which may really be disordered, or stable only at another pressure or temperature. The main method, r²SCAN, relaxed it at 0 K within its space group, and searched its primitive cell for a lower electronic or magnetic state. Its Fermi surface is in r²SCAN, PBEsol, LAK (the meta-GGA of Lebeda, Aschebrock and Kümmel) and HSE06, all from that structure and any moments, with no further search. Spin–orbit coupling is left out unless it's named. The interpolated bands were cut into sheets at a row of energies, for a thermal mean at 295 K, and Chambers's formula was summed over the electrons' semiclassical orbits on them, without magnetic breakdown. Except in any section on phonons, the scattering isn't calculated. Every state is assumed to have either the same mean free path λ or the same relaxation time, whose size then cancels from the weak-field Hall coefficient.", "definitions": "The Hall tensor R is that of E = (R B) × J, and is negative for electrons. Its mean is a third of its trace. The Hall density is 1/|eR|, from that mean, and counts the carriers only for a single round pocket. ρλ is the resistivity times an equal path, and its mean is that of the mean conductivity. The Hall mobility is the size of the mean R over the mean resistivity, so in an anisotropic metal it mixes directions. It's left out where the anisotropy is extreme, or puts it above the mobility for every choice of axes. The ballistic conductance is per area of the named plane. x lies along a, y in the plane of a and b, and z at right angles to both.", "tests": "Our tests, as shares of a Hall tensor's largest component (or of 0.5e-10 m³/C, if that is more), for assumed scattering: in the main method, finer meshes and sheets moved about 4,000 metals' tensors at 0 K by a median 0.3%, about one in 100 by over 10%, and the worst by 56%. Our own sum over the triangles stands in for the orbits where the usual sheets failed, where ρλ differs over tenfold between directions, or where the tensors at 0 and 295 K lie very far apart. In PBEsol, VASP with BoltzTraP2 repeated 131 cells of up to 8 atoms within a median 2.5% for equal paths and 5% for equal times, though a tenth were over about 20% off, and the worst 73%. The finer settings moved the mean transverse magnetoresistance at 100 T nm by a median 0.3% of itself and up to 20%, where it's over 0.001%. HSE06's k-mesh is twice as coarse as the others', and neither it nor the phonons' meshes were tested.", "lab_check": "Our Hall coefficients missed their lab check, which was fixed beforehand for equal paths. In 15 nonmagnetic compounds at room temperature, two of them silicides and none an aluminide, the main method's differed from the measured ones by a median 59%, with one sign wrong, and 5 of 14 elements' signs were wrong too. For equal times the compounds' differed by 57%, with no sign wrong. With the phonons' own scattering they differed by 39%, with no sign wrong, in the 14 that gave a value. Most of the measurements are of films or were read off figures, and three doubtful ones were left out. Other studies of three of our worst misses, which we looked for only afterwards, differ from those used by up to tenfold and lie nearer to ours, so these figures may overstate our errors up to twofold.", "series": ["The Al–Ti system: Hall coefficients"], "doubts": ["Some of these results are doubtful; see the notes after them."], "with_the_phonons'_scattering": {"method": "The linearised Boltzmann equation was solved at 295 K, at each functional's own 0 K lattice and without spin–orbit coupling, with harmonic phonons and their couplings from density-functional perturbation theory. It leaves out thermal expansion, anharmonicity, defects and all other scattering. The mean free path is ρλ over the resistivity, averaged over three axes.", "by_method": {"r²SCAN": {"Hall_coefficient_1e-10_m3_C": {"field along a": -5.81, "field along b": -2.39, "field along c": 1.04, "mean": -2.38}, "resistivity_uohm_cm": {"along a": 11.9, "along b": 16.7, "along c": 22.0, "mean": 15.9}, "mean_free_path_nm": 11.7, "Hall_mobility_cm2_V_s": 15.0, "cell_lengths_A": [3.914, 12.075, 3.991]}}, "the_resistivity's_lab_check": "This method missed its lab check. At room temperature the main method differed from the measured phonon-limited resistivities of 10 compounds by a factor of 1.6 on average (7 too low). Studies of one compound can differ by 70%. It differed from 16 less certain values, most of which include defects' resistance, by a factor of 1.9 on average (15 too low)."}, "Hall_coefficient_at_295_K_for_assumed_scattering_1e-10_m3_C": {"r²SCAN": {"equal_mean_free_paths": {"field along a": -1.07, "field along b": -0.551, "field along c": 0.943, "mean": -0.227}, "equal_relaxation_times": {"field along a": -6.08, "field along b": -2.46, "field along c": 0.741, "mean": -2.6}}, "PBEsol": {"equal_mean_free_paths": {"field along a": -1.46, "field along b": -2.15, "field along c": 0.195, "mean": -1.14}, "equal_relaxation_times": {"field along a": -6.8, "field along b": -3.14, "field along c": 0.357, "mean": -3.19}}, "LAK": {"equal_mean_free_paths": {"field along a": -0.874, "field along b": -0.624, "field along c": 1.19, "mean": -0.103}, "equal_relaxation_times": {"field along a": -5.91, "field along b": -2.69, "field along c": 0.961, "mean": -2.55}}, "HSE06": {"equal_mean_free_paths": {"field along a": 1.72, "field along b": 4.87, "field along c": 2.53, "mean": 3.04}, "equal_relaxation_times": {"field along a": -3.41, "field along b": 0.766, "field along c": 1.45, "mean": -0.398}}}, "its_mean_for_equal_paths": {"sign": "The methods disagree on its sign.", "range_across_methods_1e-10_m3_C": 4.18, "as_percent_of_their_mean_size": 370.0, "equal_times_give_the_opposite_sign_in": ["HSE06"]}, "from_that_mean": {"r²SCAN": {"sign": "as of electrons", "Hall_density_1e22_per_cm3": 27.4, "Hall_density_per_atom": 4.31, "Hall_mobility_for_each_nm_of_path_cm2_V_s": 0.121}, "PBEsol": {"sign": "as of electrons", "Hall_density_1e22_per_cm3": 5.5, "Hall_density_per_atom": 0.864, "Hall_mobility_for_each_nm_of_path_cm2_V_s": 0.607}}, "by_band_in_r²SCAN_for_equal_paths": {"about": "The bands near the Fermi level, upwards in energy, but for those with next to no part. Two that a screw axis sticks together on a face of the zone count as one.", "bands": [{"percent_of_the_conductivity": 7.6, "part_of_the_mean_Hall_coefficient_1e-10_m3_C": 1.44}, {"percent_of_the_conductivity": 48.2, "part_of_the_mean_Hall_coefficient_1e-10_m3_C": 3.5}, {"percent_of_the_conductivity": 44.2, "part_of_the_mean_Hall_coefficient_1e-10_m3_C": -5.17}]}, "magnetoresistance": {"about": "The rise of the resistivity in a field, in % and to no finer than 0.001, for equal paths. It depends only on the field times the path. A mean is over fields and currents along x, y and z. These values have no lab check.", "transverse_mean": {"r²SCAN": {"100 T nm": 2.6, "1000 T nm": 52.0}, "PBEsol": {"100 T nm": 2.6, "1000 T nm": 54.0}, "LAK": {"100 T nm": 2.5, "1000 T nm": 51.0}, "HSE06": {"100 T nm": 2.3, "1000 T nm": 48.0}}, "longitudinal_mean": {"r²SCAN": {"100 T nm": 1.1, "1000 T nm": 17.0}, "PBEsol": {"100 T nm": 1.1, "1000 T nm": 17.0}, "LAK": {"100 T nm": 1.1, "1000 T nm": 17.0}, "HSE06": {"100 T nm": 1.1, "1000 T nm": 16.0}}, "in_r²SCAN_at_100_T_nm": {"field along x": {"current along x": 0.96, "current along y": 2.7, "current along z": 2.5}, "field along y": {"current along x": 2.8, "current along y": 1.1, "current along z": 3.7}, "field along z": {"current along x": 1.4, "current along y": 2.3, "current along z": 1.3}}}, "Fermi_surface": {"r²SCAN": {"rho_lambda_1e-16_ohm_m2": {"along a": 14.6, "along b": 19.7, "along c": 24.6, "mean": 18.8}, "mean_speed_1e5_m_s": 4.96, "ballistic_conductance_1e15_S_m2": {"(001)": 0.329, "(100)": 0.473, "(010)": 0.401, "(110)": 0.46, "(101)": 0.423, "(011)": 0.337, "(111)": 0.418}}, "PBEsol": {"rho_lambda_1e-16_ohm_m2": {"along a": 14.4, "along b": 20.2, "along c": 24.1, "mean": 18.7}, "mean_speed_1e5_m_s": 4.45, "ballistic_conductance_1e15_S_m2": {"(001)": 0.332, "(100)": 0.476, "(010)": 0.395, "(110)": 0.462, "(101)": 0.428, "(011)": 0.338, "(111)": 0.422}}, "LAK": {"rho_lambda_1e-16_ohm_m2": {"along a": 14.7, "along b": 19.8, "along c": 24.3, "mean": 18.8}, "mean_speed_1e5_m_s": 5.14, "ballistic_conductance_1e15_S_m2": {"(001)": 0.331, "(100)": 0.471, "(010)": 0.399, "(110)": 0.458, "(101)": 0.423, "(011)": 0.339, "(111)": 0.417}}, "HSE06": {"rho_lambda_1e-16_ohm_m2": {"along a": 14.9, "along b": 19.2, "along c": 24.3, "mean": 18.7}, "mean_speed_1e5_m_s": 6.43, "ballistic_conductance_1e15_S_m2": {"(001)": 0.334, "(100)": 0.471, "(010)": 0.406, "(110)": 0.457, "(101)": 0.42, "(011)": 0.34, "(111)": 0.415}}}, "at_0_K": {"Hall_coefficient_1e-10_m3_C": {"r²SCAN": {"equal_mean_free_paths": {"field along a": -2.5, "field along b": -1.32, "field along c": 0.448, "mean": -1.12}, "equal_relaxation_times": {"field along a": -7.09, "field along b": -2.91, "field along c": 0.516, "mean": -3.16}}}, "largest_change_of_a_component_with_finer_meshes_and_sheets_in_r²SCAN": {"equal_mean_free_paths": {"1e-10_m3_C": 0.008, "percent_of_the_largest_component": 0.3}, "equal_relaxation_times": {"1e-10_m3_C": 0.014, "percent_of_the_largest_component": 0.2}}}, "copper_calculated_likewise": {"Hall_coefficient_at_295_K_1e-10_m3_C": {"with_the_phonons'_scattering": {"r²SCAN": -0.399, "PBEsol": -0.389, "RPBE": -0.477}, "equal_mean_free_paths": {"r²SCAN": -0.357, "PBEsol": -0.358, "LAK": -0.35, "HSE06": -0.375}, "equal_relaxation_times": {"r²SCAN": -0.452, "PBEsol": -0.453, "LAK": -0.444, "HSE06": -0.472}}, "transverse_magnetoresistance_at_100_T_nm_percent": {"r²SCAN": 0.027, "PBEsol": 0.027, "LAK": 0.027, "HSE06": 0.028}}, "structure_in_r²SCAN": {"conventional_cell": {"lengths_A": [3.9137, 12.0748, 3.9914], "angles_deg": [90.0, 90.0, 90.0]}, "primitive_vectors_A": [[1.9569, -6.0374, 0.0], [1.9569, 6.0374, 0.0], [0.0, 0.0, 3.9914]], "fractional_sites": [["Ti", 0.8436, 0.1564, 0.0], ["Ti", 0.1564, 0.8436, 0.0], ["Al", 0.5, 0.5, 0.0], ["Al", 0.0, 0.0, 0.5], ["Al", 0.6725, 0.3275, 0.5], ["Al", 0.3275, 0.6725, 0.5]]}, "notes_on_the_results": {"doubts": ["In HSE06 the program warned of a possible lower state, with a gap or unpaired spins, though true metals can get that warning too. None was searched for.", "In r²SCAN its bands' parts of the mean Hall coefficient for equal paths nearly cancel, so unequal scattering could change even its sign."]}, "run_times": ["r²SCAN relaxation of the crystal, with a search for lower electronic states, in our DFT code (6 atoms): 129 s on 16 vCPUs (AMD EPYC).", "r²SCAN Fermi sheets at 295 K, with their orbits in a magnetic field, in our DFT code (6 atoms): 197 s on 16 vCPUs (AMD EPYC).", "r²SCAN Fermi sheets at 0 K, with their orbits in a magnetic field, in our DFT code, 2 runs (6 atoms): 19 to 38 s each on 16 vCPUs (AMD EPYC).", "PBEsol Fermi sheets at 295 K, with their orbits in a magnetic field, in our DFT code (6 atoms): 187 s on 16 vCPUs (Intel Xeon).", "LAK Fermi sheets at 295 K, with their orbits in a magnetic field, in our DFT code (6 atoms): 264 s on 16 vCPUs (Intel Xeon).", "HSE06 Fermi sheets at 295 K, with their orbits in a magnetic field, in our DFT code (6 atoms): 109 s on 16 vCPUs (AMD EPYC).", "r²SCAN phonons and their Hall coefficient, in our DFT code (6 atoms): 1,724 s on 32 vCPUs (Intel Xeon)."]}